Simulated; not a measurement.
{"material": "Al0.67Sc0.33N with Ca on 8.33% of the cation sites and Ti on 8.33% of the cation sites, stress-free", "wanted": "its permittivity, stiffness and piezoelectric constants", "series": ["Wurtzites with 4 Ca on cation sites and 4 Ti on cation sites, in a cell of 48 formula units, stress-free: the host changes", "Al0.67Sc0.33N with 4 X on cation sites and 4 Ti on cation sites, in a cell of 48 formula units, stress-free: the element X changes", "Al0.67Sc0.33N with n Ca on cation sites and n Ti on cation sites, in a cell of 48 formula units, stress-free: the number n changes", "Al0.67Sc0.33N with 4 Ca on cation sites and 4 X on cation sites, in a cell of 48 formula units, stress-free: the element X changes"], "method": "Plane-wave PAW DFT in our DFT code, at 0 K, in a neutral periodic cell of 48 formula units, Al24Sc16Ti4Ca4N48, with a smooth cutoff centred at 570 eV (510 in HSE06). Structures were searched with the learned potential PET-MAD, and relaxed on the forces of r²SCAN+rVV10. The cations are in one fixed quasi-random arrangement. The cell's a and c are relaxed, and it keeps its hexagonal shape. Values in r²SCAN, PBEsol, LDA and HSE06 are each relaxed again in that functional, on its own lattice. Gaps are between the last filled and the first empty level on four k-points that include Γ, after a search for lower electronic states. Optical permittivities and Born charges are by perturbation theory, on k-points that our DFT code refines. The ions' harmonic response, the stiffness and the Berry phases are by finite differences on the k-point (¼, ¼, ¼), and in HSE06 on those four points.", "definitions": "Permittivities are relative and at fixed strain, stiffnesses are at fixed field, and piezoelectric constants are the proper ones. All are those of one domain, with no part from moving walls, hopping defects or a change of phase. Axis 3 is c, from a cation to the anion that it bonds along c, and the tensors are averaged about it. d33f = e33/C33 and e31f = e31 − e33·C13/C33 are a clamped film's, kt² = e33²/(e33² + ε₀·ε33·C33), and the sound speed is the longitudinal one at open circuit. The effective polar frequency is that at which one vibration with all the Born charges' strength would give the ions' part of the permittivity. The shifts are means along axis 3, for a field or a strain along it, and linearity is tested only there. Coordinations are Hoppe's effective ones.", "known_errors": ["Mean errors of r²SCAN+rVV10 against measurements at room temperature, with marks that were set beforehand: undoped wurtzites' stiffness, 5% on 15 values (mark 10%); undoped wurtzites' piezoelectric constants, 17% on 6 values (mark 20%); undoped wurtzites' static permittivity, 8% on 5 values (mark 15%); AlScN's stiffness, 5% on 14 values (mark 10%) and 8% on 6 changes with doping (mark 50%); AlScN's piezoelectric constants e, 10% on 11 values (mark 20%) and 22% on 2 changes with doping (mark 50%); AlScN's piezoelectric constants d, 13% on 7 values (mark 30%); d33 in wurtzite alloys other than AlScN, 57% on 4 values (mark 30%), which misses; their gain in d33, 37% on 6 changes with doping (mark 50%); AlN alloys' coupling, 36% on 7 values (mark 30%) and 65% on 2 changes with doping (mark 50%), which misses; AlN alloys' sound speed, 6% on 5 values (mark 7%) and 20% on 3 changes with doping (mark 50%); AlN alloys' static permittivity, 19% on 8 values (mark 20%); wurtzites' optical permittivity, 12% on 11 values (mark 10%) and 37% on 5 changes with doping (mark 50%), which misses.", "For AlN and its alloys alone, the sizes were off by these amounts: static permittivity −35 to +15% (9 values); constants e −13 to +24% (14 values); constants d −22 to +28% (9 values); coupling −4 to +94% (7 values); stiffness −16 to +14% (19 values); optical permittivity −6 to −3% (3 values).", "Most alloys' measured values are films' or resonators', and laboratories differ by up to about half, so that error may not all be the method's. Strained films, GaN's piezoelectric constants and hosts other than AlN, GaN and ZnO weren't checked against measurements.", "Against denser k-meshes, in three alloys, the semilocal permittivities, stiffnesses and e33 moved by 0.2% at most, and the shears' e by under 2%.", "In 8 polar cells VASP, along our DFT code's patterns of shifts, differed on average by 12.6% in the ions' part of ε33, 1.2% in e33 and 0.3% in C33.", "In 12 nitride alloys, the standard deviation between two or three quasi-random arrangements was 0 to 8% in e33, 1 to 12% in d33f and 0 to 5% in ε33."], "doubts": ["Some of these results are doubtful; see the notes after them."], "phases": {"wurtzite": {"static_permittivity_33": {"r²SCAN+rVV10": 15.25, "r²SCAN": 15.09, "PBEsol": 17.05, "LDA": 19.0, "HSE06": 14.92}, "static_permittivity_11": {"r²SCAN+rVV10": 10.49, "r²SCAN": 10.54, "PBEsol": 11.15, "LDA": 11.05, "HSE06": 10.22}, "optical_permittivity_33": {"r²SCAN+rVV10": 5.72, "r²SCAN": 5.68, "PBEsol": 6.33, "LDA": 6.37, "HSE06": 5.34}, "optical_permittivity_11": {"r²SCAN+rVV10": 5.43, "r²SCAN": 5.4, "PBEsol": 5.95, "LDA": 5.97, "HSE06": 5.07}, "e33_C_per_m2": {"r²SCAN+rVV10": 2.92, "r²SCAN": 2.76, "PBEsol": 3.32, "LDA": 4.17, "HSE06": 2.86}, "e31_C_per_m2": {"r²SCAN+rVV10": -0.67, "r²SCAN": -0.63, "PBEsol": -0.72, "LDA": -0.84, "HSE06": -0.63}, "e15_C_per_m2": {"r²SCAN+rVV10": -0.2, "r²SCAN": -0.19, "PBEsol": -0.19, "LDA": -0.18, "HSE06": -0.19}, "d33_pm_per_V": {"r²SCAN+rVV10": 41.8, "r²SCAN": 36.1, "PBEsol": 77.9, "LDA": 274.7, "HSE06": 39.4}, "d31_pm_per_V": {"r²SCAN+rVV10": -14.5, "r²SCAN": -12.5, "PBEsol": -26.3, "LDA": -89.7, "HSE06": -13.5}, "d15_pm_per_V": {"r²SCAN+rVV10": -2.1, "r²SCAN": -2.0, "PBEsol": -2.1, "LDA": -1.7, "HSE06": -1.9}, "d33f_pm_per_V": {"r²SCAN+rVV10": 18.23, "r²SCAN": 16.77, "PBEsol": 25.57, "LDA": 38.94, "HSE06": 17.72}, "e31f_C_per_m2": {"r²SCAN+rVV10": -3.05, "r²SCAN": -2.76, "PBEsol": -4.03, "LDA": -6.32, "HSE06": -2.92}, "thickness_coupling_kt2_percent": {"r²SCAN+rVV10": 28.2, "r²SCAN": 25.7, "PBEsol": 36.0, "LDA": 49.1, "HSE06": 27.7}, "C33_GPa": {"r²SCAN+rVV10": 160, "r²SCAN": 165, "PBEsol": 130, "LDA": 107, "HSE06": 161}, "C11_GPa": {"r²SCAN+rVV10": 270, "r²SCAN": 269, "PBEsol": 259, "LDA": 273, "HSE06": 273}, "C12_GPa": {"r²SCAN+rVV10": 152, "r²SCAN": 147, "PBEsol": 152, "LDA": 167, "HSE06": 148}, "C13_GPa": {"r²SCAN+rVV10": 130, "r²SCAN": 127, "PBEsol": 129, "LDA": 141, "HSE06": 129}, "C44_GPa": {"r²SCAN+rVV10": 97, "r²SCAN": 95, "PBEsol": 95, "LDA": 105, "HSE06": 98}, "sound_speed_along_c_km_per_s": {"r²SCAN+rVV10": 8.08, "r²SCAN": 8.09, "PBEsol": 7.69, "LDA": 7.72, "HSE06": 8.09}, "gap_eV": {"r²SCAN+rVV10": 1.92, "r²SCAN": 1.93, "PBEsol": 1.68, "LDA": 1.71, "HSE06": 2.86}, "lattice_constants_A": {"r²SCAN+rVV10": [3.356, 4.972], "r²SCAN": [3.356, 5.0], "PBEsol": [3.367, 4.913], "LDA": [3.357, 4.794], "HSE06": [3.354, 4.984]}, "what_explains_them_in_r²SCAN+rVV10": {"c_over_a": 1.482, "mean_u": 0.4049, "least_and_most_buckling_of_a_column_A": [0.22, 0.64], "volume_per_cation_site_A3": 24.24, "density_g_per_cm3": 3.412, "by_element": {"Al": {"coordination": 3.9, "bond_A": 1.91, "bader_charge_e": 2.49, "born_charge_11_33_e": [2.72, 2.77], "shift_against_N_pm_per_MV_per_cm": 0.34, "shift_against_N_pm_per_percent_of_strain": 1.3}, "Sc": {"coordination": 4.0, "bond_A": 2.089, "bader_charge_e": 1.88, "born_charge_11_33_e": [3.03, 3.34], "shift_against_N_pm_per_MV_per_cm": 0.52, "shift_against_N_pm_per_percent_of_strain": 2.17}, "Ti": {"coordination": 3.9, "bond_A": 1.941, "bader_charge_e": 2.02, "born_charge_11_33_e": [3.52, 3.96], "shift_against_N_pm_per_MV_per_cm": 0.37, "shift_against_N_pm_per_percent_of_strain": 1.76}, "Ca": {"coordination": 4.1, "bond_A": 2.277, "bader_charge_e": 1.43, "born_charge_11_33_e": [2.15, 2.24], "shift_against_N_pm_per_MV_per_cm": 0.39, "shift_against_N_pm_per_percent_of_strain": 2.03}, "N": {"coordination": 3.6, "bond_A": 1.966, "bader_charge_e": -2.16, "born_charge_11_33_e": [-2.84, -3.02]}}, "largest_shear_stress_that_the_held_shape_leaves_GPa": 0.6, "effective_polar_frequency_11_33_per_cm": [578, 446], "ions'_part_of_the_permittivity_33": {"linear": 9.53, "between fields of ±1 MV/cm": 9.52}, "with_the_ions_clamped": {"e33_C_per_m2": -0.51, "C33_GPa": 331}, "ions'_part_of_e33_C_per_m2": {"linear": 3.43, "between strains of ±0.5%": 3.43}}}}, "changes": {"from": "AlN with Sc on 33.3% of the cation sites, stress-free", "the wurtzite phase's static permittivity along c": {"r²SCAN+rVV10": 2.32, "r²SCAN": 2.2, "PBEsol": 3.14, "LDA": 5.24, "HSE06": 2.14, "methods_agree_on_the_sign": "yes"}, "the wurtzite phase's e33, in C/m²": {"r²SCAN+rVV10": 0.4, "r²SCAN": 0.35, "PBEsol": 0.63, "LDA": 1.32, "HSE06": 0.33, "methods_agree_on_the_sign": "yes"}, "the wurtzite phase's d33 with its plane clamped, in pm/V": {"r²SCAN+rVV10": 6.17, "r²SCAN": 5.45, "PBEsol": 11.05, "LDA": 23.65, "HSE06": 5.55, "methods_agree_on_the_sign": "yes"}, "the wurtzite phase's thickness coupling kt², in %": {"r²SCAN+rVV10": 7.2, "r²SCAN": 6.4, "PBEsol": 12.0, "LDA": 22.7, "HSE06": 6.3, "methods_agree_on_the_sign": "yes"}, "the wurtzite phase's C33, in GPa": {"r²SCAN+rVV10": -49, "r²SCAN": -48, "PBEsol": -55, "LDA": -80, "HSE06": -47, "methods_agree_on_the_sign": "yes"}}, "r²SCAN+rVV10_structure_of_the_wurtzite_phase": {"cell_A": [[10.067, 0.0, 0.0], [0.0, 11.624, 0.0], [0.0, 0.0, 9.944]], "fractional_positions": {"Al": "0.0031 0.0091 0.0047; 0.1662 0.2385 0.0037; 0.9965 0.1586 0.2492; 0.9981 0.0082 0.5022; 0.9941 0.1604 0.7558; 0.1600 0.9285 0.2564; 0.9997 0.4956 0.5166; 0.9996 0.6737 0.7592; 0.1609 0.9241 0.7534; 0.3368 0.1690 0.2600; 0.5054 0.4095 0.2667; 0.5137 0.2539 0.5004; 0.3400 0.4950 0.0115; 0.4952 0.7533 0.0010; 0.5033 0.9180 0.2542; 0.5011 0.7470 0.5058; 0.4995 0.9161 0.7566; 0.8403 0.2381 0.0009; 0.6673 0.1679 0.2508; 0.8321 0.2475 0.5061; 0.6731 0.1608 0.7593; 0.8342 0.9299 0.2525; 0.6691 0.4999 0.5054; 0.8390 0.9273 0.7597", "Sc": "0.1619 0.4034 0.2375; 0.9987 0.4896 0.9818; 0.1679 0.7595 0.9902; 0.1647 0.7563 0.5040; 0.3268 0.0007 0.0085; 0.4960 0.2512 0.9997; 0.3348 0.9955 0.4818; 0.3351 0.1599 0.7347; 0.4999 0.4111 0.7346; 0.3379 0.6766 0.2430; 0.3267 0.4975 0.4824; 0.3347 0.6668 0.7484; 0.6653 0.0009 0.9903; 0.8287 0.4001 0.2657; 0.8311 0.7644 0.9922; 0.6596 0.6685 0.2549", "Ti": "0.1578 0.2474 0.4965; 0.1673 0.4091 0.7555; 0.8365 0.4053 0.7362; 0.6707 0.6776 0.7480", "Ca": "0.9993 0.6647 0.2406; 0.6645 0.0089 0.4972; 0.6685 0.4970 0.9905; 0.8375 0.7577 0.4933", "N": "0.0021 0.0048 0.1934; 0.1668 0.2280 0.1984; 0.9943 0.1714 0.4442; 0.1449 0.4039 0.4541; 0.0003 0.0054 0.6953; 0.1473 0.2489 0.6922; 0.0044 0.1678 0.9455; 0.1826 0.4032 0.9525; 0.9902 0.4755 0.1837; 0.1798 0.7770 0.1984; 0.0191 0.6444 0.4724; 0.1510 0.9310 0.4457; 0.0059 0.5005 0.7193; 0.1578 0.7595 0.7235; 0.9982 0.6642 0.9523; 0.1529 0.9326 0.9410; 0.3358 0.0080 0.2262; 0.4966 0.2500 0.2125; 0.3375 0.1851 0.4592; 0.5103 0.4137 0.4680; 0.3329 0.9853 0.6993; 0.5192 0.2360 0.6930; 0.3219 0.1684 0.9425; 0.4773 0.4142 0.9364; 0.3447 0.4896 0.2123; 0.5011 0.7659 0.1875; 0.3412 0.6707 0.4647; 0.4925 0.8942 0.4392; 0.3147 0.4908 0.6944; 0.5093 0.7591 0.6978; 0.3428 0.6551 0.9635; 0.4875 0.9065 0.9446; 0.6601 0.0075 0.2092; 0.8359 0.2305 0.1898; 0.6732 0.1985 0.4347; 0.8375 0.4148 0.4867; 0.6665 0.9980 0.7345; 0.8343 0.2339 0.6950; 0.6770 0.1756 0.9468; 0.8431 0.3862 0.9198; 0.6598 0.4880 0.2221; 0.8157 0.7730 0.2028; 0.6471 0.6540 0.4656; 0.8544 0.9394 0.4354; 0.6804 0.5055 0.7090; 0.8381 0.7602 0.7322; 0.6519 0.6860 0.9350; 0.8503 0.9363 0.9473"}}, "notes_on_the_results": {"doubts": ["The wurtzite phase's softest strain has a modulus of 54 GPa in r²SCAN+rVV10, 56 GPa in r²SCAN, 39 GPa in PBEsol, 14 GPa in LDA and 57 GPa in HSE06, so the constants d that involve it are uncertain.", "The methods disagree widely on the wurtzite phase's d33 with its plane clamped, in pm/V: from 16.77 to 38.94."]}, "run_times": ["one phase's search with PET-MAD, and its r²SCAN+rVV10 relaxations in our DFT code, 2 runs (96 atoms): 144 to 211 s each on 8 vCPUs (AMD EPYC).", "r²SCAN+rVV10 relaxations and responses to fields and strains, for 1 phase, in our DFT code (96 atoms): 1,462 s on 16 vCPUs (Intel Xeon).", "the phases relaxed again in r²SCAN, in our DFT code, with steps from PET-MAD (96 atoms): 50 s on 8 vCPUs (AMD EPYC).", "r²SCAN relaxations and responses to fields and strains, for 1 phase, in our DFT code (96 atoms): 613 s on 16 vCPUs (AMD EPYC).", "the phases relaxed again in PBEsol, in our DFT code, with steps from PET-MAD (96 atoms): 54 s on 8 vCPUs (AMD EPYC).", "PBEsol relaxations and responses to fields and strains, for 1 phase, in our DFT code (96 atoms): 442 s on 16 vCPUs (AMD EPYC).", "the phases relaxed again in LDA, in our DFT code, with steps from PET-MAD (96 atoms): 78 s on 8 vCPUs (Intel Xeon).", "LDA relaxations and responses to fields and strains, for 1 phase, in our DFT code (96 atoms): 877 s on 16 vCPUs (Intel Xeon).", "HSE06 relaxations and responses to fields and strains, for 1 phase, in our DFT code (96 atoms): 169 s on one H100."]}